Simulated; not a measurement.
{"formula": "Na3AlF6", "space_group": "P2_1/c", "property": "the electronic and static permittivities, Born charges and optical vibrations at Γ", "method": {"name": "the dielectric response, starting from the crystal as relaxed in HSEsol", "program": "our DFT code", "run_in": "HSEsol", "as_run": ["Our DFT code calculated the response to a field and the vibrations at Γ by perturbation theory in HSEsol, for the relaxed crystal. The force constants come from a coarser k-mesh than usual, and are corrected by the change that r²SCAN shows between the two."], "by_quantity": ["birefringence: HSEsol, of the electrons alone, at long wavelengths; in size", "refractive index: HSEsol, of the electrons alone, at long wavelengths"], "in_general": "Perturbation theory gives the electronic permittivity and, except in most magnets, the Born charges. Where it can't take the ground state's functional, another stands in. Harmonic vibrations give the ions' part. Against measurements, r²SCAN's electronic permittivity was typically 5% off (HSE06's 2%), at worst 31% high or 66% low, and the top frequency 3%. Across 120 crystals, r²SCAN's static permittivity was typically 4% off below 20, and 21% above. Our DFT code gives the electrons' response and force constants. A repeat uses VASP. Our own scripts take slopes where runs give only forces or Berry phases, impose symmetry and sum rules, find the modes, and apply Gonze and Lee's formulas."}, "notes": ["Our DFT code calculated the response to a field and the vibrations at Γ by perturbation theory in HSEsol, for the relaxed crystal. The force constants come from a coarser k-mesh than usual, and are corrected by the change that r²SCAN shows between the two."], "structure": {"cell": {"a": 5.35, "b": 5.566, "c": 9.36, "beta": 124.66}, "sites": [["Na", "2a", 0, 0, 0], ["Na", "4e", 0.2295, 0.0561, 0.7464], ["Al", "2d", 0.5, 0, 0.5], ["F", "4e", 0.1788, 0.1751, 0.4516], ["F", "4e", 0.2683, 0.7322, 0.4329], ["F", "4e", 0.39, 0.0487, 0.281]], "relaxed_in": "HSEsol", "starting_structure": "a measured one from the Crystallography Open Database"}, "values": {"electronic_permittivity": 1.82, "static_permittivity": 6.6, "refractive_index": 1.348, "birefringence": 0.002, "lowest_optical_vibration_at_Γ_in_cm⁻¹": 83, "highest_vibration_at_Γ_without_the_longitudinal_shift_in_cm⁻¹": 635, "highest_vibration_at_Γ_with_the_longitudinal_shift_in_cm⁻¹": 693}, "notes_on_the_results": {"notes": ["Electronic permittivity ε∞, with the ions held: 1.81 along b, and from 1.82 to 1.82 in the plane of a and c, with a mean of 1.82. Well below the gap and above the vibrations, the mean gives a refractive index of 1.348, and the birefringence is 0.002.", "Born charges in e, as means over directions: Na1 +1.06, Na2 +1.07, Al +2.70, F1 −0.98 (principal values −1.23, −0.87 and −0.85), F2 −0.99 (principal values −1.26, −0.87 and −0.83), F3 −0.98 (principal values −1.24, −0.87 and −0.82).", "Static permittivity, with the ions free and the cell held: 5.43 along b, and from 5.43 to 8.85 in the plane of a and c, with a mean of 6.57. Of the 4.75 that the ions add to the mean, 1.25 comes from the vibration at 89 cm⁻¹ (kinetic energy 65% F, 23% Na and 12% Al) and 0.61 from that at 174 cm⁻¹ (50% Na and 48% F). The lowest vibration that adds 0.1 or more is at 88 cm⁻¹ (60% F, 26% Na and 14% Al), and adds 0.11. The polar vibrations' mean frequency, weighted by what each adds and taken over inverse squares, is 136 cm⁻¹.", "Optical vibrations at Γ, without the longitudinal shift, run from 83 to 635 cm⁻¹, and number 57. The lowest one's kinetic energy is 70% F and 30% Na, and the highest one's 64% Al and 35% F. With the field that a long polar wave brings, the highest frequency in any direction is 693 cm⁻¹."]}, "run_times": {"this_calculation": ["Our DFT code, HSEsol DFPT Γ-point phonons with their ground state (20 atoms, 18 k-points): 14 min on 16 vCPUs (AMD EPYC).", "Our DFT code, r²SCAN DFPT Γ-point phonons with their ground state, 2 runs (20 atoms): 1.7 min (18 k-points) and 3.1 min (36 k-points) on 16 vCPUs (AMD EPYC).", "Our DFT code, HSEsol single point (20 atoms, 12 k-points): 21 s on 16 vCPUs (AMD EPYC).", "Our DFT code, HSEsol DFPT permittivity and Born charges with their ground state (20 atoms, 12 k-points): 2.0 min on 16 vCPUs (AMD EPYC).", "Together these used 5.8 vCPU-hours."]}}